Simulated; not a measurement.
{"formula": "ThSiH", "space_group": "Cmcm", "property": "electric field gradients and quadrupole couplings", "method": {"name": "r²SCAN", "program": "dft", "known_error": "In our tests on 74 crystals, 83 quadrupole couplings of various elements lay typically 10% from the measured ones, and within 25% four times in five, though small ones can be far off."}, "notes": ["The gradients are for atoms at rest. Vzz is the tensor's principal value of largest size. A coupling is the size of eQVzz/h, for the isotope's tabulated quadrupole moment Q (Stone, IAEA, INDC(NDS)-0833, 2021).", "Spin–orbit coupling is left out, which can move the gradients at and beside Th. In our tests it moved some heavy elements' by next to nothing, and Bi's in Bi₂Se₃ by over half.", "We haven't compared a gradient at Th with measurement, so the known error doesn't cover it.", "Our tests had no ²H."], "caution": "Some of these results are doubtful; see the notes after them.", "structure": {"cell": {"a": 4.145, "b": 11.806, "c": 4.101}, "sites": [["Th", "4c", 0, 0.1412, 0.25], ["Si", "4c", 0, 0.4445, 0.25], ["H", "4c", 0, 0.75, 0.25]], "relaxed_in": "r²SCAN", "starting_structure": "a calculated one from the Alexandria database"}, "values": {"sites": {"Th": {"Vzz_1e21_V_per_m2": 6.6, "asymmetry": 0.02, "isotope": "229Th", "quadrupole_coupling_size_MHz": 496, "highest_NQR_line_MHz": 149}, "Si": {"Vzz_1e21_V_per_m2": -2.9, "asymmetry": 0.65}, "H": {"Vzz_1e21_V_per_m2": -0.11, "asymmetry": 0.01, "Vzz_axis": "along b", "isotope": "2H", "quadrupole_coupling_size_MHz": 0.0078, "highest_NQR_line_MHz": 0.0059}}}, "ground_state": {"method": "r²SCAN", "program": "dft", "energy_above_hull_meV_per_atom": 0, "magnetic_order": "none"}, "notes_on_the_results": {"notes": ["At Th and Si, a coarser mesh of k-points may change the gradient by up to a quarter, or by 0.04 × 10²¹ V/m² where it is small."]}, "run_times": {"this_property": ["r²SCAN single point with electric field gradients (6 atoms, 3,822 k-points): 13 s on 16 vCPUs (Intel Xeon).", "r²SCAN single point with electric field gradients (6 atoms, 1,920 k-points): 22 s on 4 vCPUs (Intel Xeon).", "Together these used 4.9 vCPU-minutes."]}}